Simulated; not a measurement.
{"formula": "Rb3As2", "space_group": "C2/c", "property": "magnetic ground state among collinear orders", "method": {"name": "r²SCAN+rVV10", "program": "dft", "known_error": "On metals with no moment on V to Ni or in an f shell in our tests, it told rightly whether a magnet has a net moment or is an antiferromagnet in 4 of 7, gave moments to 7 of 18 that have no magnetic order, and made weak magnets' moments several times too large. Its competing phases and elements may have used any of our builds. Put on one zero, their energies agreed within 0.13 meV per atom in nine of ten, but about one magnetic run in fifty ended in another state."}, "notes": ["The moments are spins alone, and a site's is that within a sphere whose radius is about 0.4 of its atom's shortest bond."], "caution": "Some of these results are doubtful; see the notes after them.", "structure": {"cell": {"a": 8.995, "b": 9.05, "c": 9.068, "beta": 103.93}, "sites": [["Rb", "4e", 0, 0.1674, 0.25], ["Rb", "8f", 0.2162, 0.4565, 0.9861], ["As", "8f", 0.0865, 0.2198, 0.6677]], "relaxed_in": "r²SCAN+rVV10", "starting_structure": "a calculated one, made by putting other elements into a structure from the Materials Project or the Crystallography Open Database and relaxing it with the learned potential PET-OMat"}, "values": {"magnetic_order": "ferromagnetic", "kind_of_order_is_decided_in_this_method": false, "net_moment_μB_per_formula_unit": 1.0, "magnetisation_T": 0.065, "site_moments_μB": {"As": 0.16}, "spin_polarisation_at_fermi_level_percent": -98, "whole_band_gap_of_the_insulating_spin_eV": 1.04, "list_of_orders": [{"order": "parallel spins", "energy_meV_per_magnetic_atom": 0}, {"order": "no moments", "energy_meV_per_magnetic_atom": 32}]}, "ground_state": {"method": "r²SCAN+rVV10", "program": "dft", "energy_above_hull_meV_per_atom": 19}, "notes_on_the_results": {"notes": ["By their coarse meshes of k-points, the list's energies can be several meV off.", "The polarisation is averaged over about 0.1 eV, and is negative since it favours the minority spin.", "The magnetic order is undecided, since a rougher run with opposed spins, which are slight within the atomic spheres, ended near or below parallel spins and wasn't followed up. The values are for the lowest of the other states. DFT often gives a metal weak moments that the real one lacks, so this one's may not be real.", "No state is clearly lower than this one, of those found from 11 collinear starts. The list's distances and energies, per As, are from rougher runs with fewer k-points, on the structure relaxed from parallel spins. With the two compared states relaxed and with the full k-points, the best other state lies 28 meV per As higher. One rougher run, whose opposed spins are slight within the atomic spheres, ended 0.6 meV per As above parallel spins, and isn't counted among the other states. So parallel spins may lead by less or not at all.", "It is a half-metal, with its gap in the majority spin."]}}